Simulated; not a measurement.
{"formula": "RbCaF3", "space_group": "Pm-3m", "property": "the elastic constants, and the bulk, shear and Young's moduli", "method": {"name": "small strains, starting from the crystal as relaxed in AM05", "program": "VASP 6.6.1", "run_in": "AM05", "as_run": ["VASP strained the relaxed crystal, in AM05."], "in_general": "The cell is strained slightly along each independent direction, its atoms are relaxed, and the elastic constants are read from the stresses, in the ground state's own method and magnetic order. The moduli are Hill's means for a dense polycrystal at 0 K. They say how a perfect crystal gives at first, and nothing of when it yields or breaks. Our DFT code, VASP or ABINIT gives the forces and stresses, and our own scripts fit the constants to them. Outside our DFT code they also relax the atoms, and they correct VASP's stress for its cutoff."}, "notes": ["VASP strained the relaxed crystal, in AM05."], "structure": {"cell": {"a": 4.471}, "sites": [["Rb", "1a", 0, 0, 0], ["Ca", "1b", 0.5, 0.5, 0.5], ["F", "3c", 0, 0.5, 0.5]], "relaxed_in": "AM05", "starting_structure": "a measured one from the Crystallography Open Database"}, "values": {"bulk_modulus_in_GPa": 48, "shear_modulus_in_GPa": 27, "Young's_modulus_in_GPa": 68}, "notes_on_the_results": {"notes": ["Elastic constants in GPa (atoms relaxed under strains of about 1%): C₁₁ = 103, C₁₂ = 20.6, C₄₄ = 20.1.", "A polycrystal, by Hill's mean: bulk modulus 48.2 GPa, shear modulus 27.0 GPa, Young's modulus 68.1 GPa, Poisson's ratio 0.26."]}, "run_times": {"this_calculation": ["The learned potential PET-OMat, finite-difference Hessian to precondition DFT's relaxation, 2 runs (5 atoms): 1 s each on 4 vCPUs (AMD EPYC).", "VASP, AM05 relaxation in a fixed cell for the elastic constants, 2 runs (5 atoms, 256 k-points, 1 step): 27 to 35 s each on 16 vCPUs.", "Together these used 17 vCPU-minutes."]}}